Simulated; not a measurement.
{"formula": "LaAg3Se3", "space_group": "R-3", "property": "Seebeck coefficient against doping and temperature", "of": {"carriers": "holes"}, "method": {"name": "Boltzmann equation at a constant relaxation time, on r²SCAN's bands with spin–orbit coupling and without rVV10", "program": "The DFT code and BoltzTraP2 26.3.1", "known_error": "In our only tests with gaps over 1 eV in r²SCAN, on three oxides and TiCoSb, whose gaps reach 2.2 eV, it fell short of all 14 measured coefficients, typically by a third."}, "notes": ["BoltzTraP2 interpolated the bands from 70 k-points that symmetry leaves distinct, and misses further points near the edges by about 3 meV.", "Each mass is that of one parabolic band with as many holes and the same conductivity or Seebeck coefficient.", "The values without an axis are for grains of all orientations side by side.", "While one sign of carrier conducts, the coefficient depends on how the relaxation time changes with energy, and not on its length. The second set of values has scattering in proportion to the density of states, which in doped crystals missed measurements by more, nearly always falling short, and sometimes had the wrong sign.", "Doping only moves the Fermi level in the static crystal's bands, which is crude at 10²¹ per cm³. Phonon drag and polarons are left out, and whether the crystal can be so doped or so heated isn't calculated.", "The remaining notes are on the crystal's structure and ground state.", "r²SCAN+rVV10 puts Cu's and Ag's filled d levels too high, so such a compound's gap is typically 0.6 to 1.1 eV too narrow, and can close."], "values": {"net_doping_per_cm3": [1e+18, 1e+19, 1e+20, 1e+21], "seebeck_coefficient_microvolt_per_K": {"300 K": [427, 242, 124, 69], "600 K": [603, 409, 240, 115], "900 K": [696, 500, 311, 147]}, "seebeck_coefficient_with_scattering_by_density_of_states_microvolt_per_K": {"300 K": [337, 149, 17, 16], "600 K": [465, 269, 98, 25], "900 K": [538, 358, 171, 45]}, "seebeck_coefficient_by_axis_microvolt_per_K": {"a": {"300 K": [415, 228, 105, 67], "600 K": [582, 387, 221, 111], "900 K": [681, 485, 298, 144]}, "c": {"300 K": [479, 294, 166, 72], "600 K": [653, 457, 274, 119], "900 K": [721, 525, 331, 151]}}, "conductivity_over_relaxation_time_1e18_per_ohm_m_s": {"300 K": [0.041, 0.38, 2.6, 19], "600 K": [0.025, 0.25, 2.2, 17], "900 K": [0.019, 0.18, 1.8, 14]}, "conductivity_over_relaxation_time_by_axis_1e18_per_ohm_m_s": {"a": {"300 K": [0.049, 0.45, 2.8, 16], "600 K": [0.026, 0.26, 2.2, 15], "900 K": [0.018, 0.18, 1.6, 12]}, "c": {"300 K": [0.024, 0.23, 2.4, 24], "600 K": [0.023, 0.23, 2.3, 21], "900 K": [0.02, 0.2, 2.0, 17]}}, "undoped_seebeck_coefficient_microvolt_per_K": {"900 K": -537}, "undoped_seebeck_coefficient_with_scattering_by_density_of_states_microvolt_per_K": {"900 K": -727}, "undoped_seebeck_coefficient_by_axis_microvolt_per_K": {"a": {"900 K": -526}, "c": {"900 K": -556}}, "undoped_conductivity_over_relaxation_time_1e18_per_ohm_m_s": {"900 K": 0.0016}, "undoped_conductivity_over_relaxation_time_by_axis_1e18_per_ohm_m_s": {"a": {"900 K": 0.0015}, "c": {"900 K": 0.0018}}, "undoped_carriers_of_each_sign_per_cm3": {"900 K": 1.3e+16}, "fermi_level_below_the_valence_band_top_eV": {"300 K": [-0.06, 0.0, 0.09, 0.24], "600 K": [-0.21, -0.09, 0.04, 0.22], "900 K": [-0.4, -0.22, -0.04, 0.18]}, "conductivity_mass_in_electron_masses": {"300 K": [0.69, 0.74, 1.1, 1.5], "600 K": [1.1, 1.1, 1.3, 1.7], "900 K": [1.5, 1.5, 1.6, 2.0]}, "seebeck_mass_in_electron_masses": {"300 K": [0.6, 0.63, 1.0, 2.4], "600 K": [1.2, 1.2, 1.4, 2.1], "900 K": [1.6, 1.6, 1.7, 2.0]}, "highest_power_factor_over_relaxation_time_1e10_W_per_m_K2_s": {"300 K": 9.1, "600 K": 22, "900 K": 30}, "doping_at_that_power_factor_per_cm3": {"300 K": 9e+20, "600 K": 8e+20, "900 K": 8e+20}, "seebeck_coefficient_at_that_power_factor_microvolt_per_K": {"300 K": 74, "600 K": 130, "900 K": 160}, "with_a_coefficient_of_at_least_100_microvolt_per_K": {"highest_power_factor_over_relaxation_time_1e10_W_per_m_K2_s": {"300 K": 7.2}, "doping_at_that_power_factor_per_cm3": {"300 K": 3e+20}, "seebeck_coefficient_at_that_power_factor_microvolt_per_K": {"300 K": 101}}, "gap_of_these_bands_eV": 1.29}, "structure": {"cell": {"a": 7.509, "c": 21.143}, "sites": [["Ag", "18f", 0.0031, 0.3497, 0.3731], ["La", "6c", 0, 0, 0.1664], ["Se", "18f", -0.0064, 0.3338, 0.9101]], "relaxed_in": "r²SCAN+rVV10", "starting_structure": "a calculated one, made by putting other elements into a structure from the Materials Project or the Crystallography Open Database and relaxing it with the learned potential PET-OMat"}, "ground_state": {"method": "r²SCAN+rVV10", "program": "dft", "energy_above_hull_meV_per_atom": 34, "magnetic_order": "none"}, "notes_on_the_results": {"notes": ["The bands have a gap of 1.29 eV, against a gap of 1.38 eV without spin–orbit coupling. r²SCAN puts empty f bands too low and filled ones too high, so these results would be unreliable if the narrow f bands of La lay near a band edge, which this calculation doesn't tell.", "Within 0.3 eV of their top, the valence bands have maxima at Γ (one valley) and at Γ (one valley, 0.15 eV lower).", "The undoped values hang on the gap, and the coefficient above all on the assumption that electrons and holes have the same relaxation time. At 900 K they hold only for a perfect crystal, since a real one's defects can outnumber so few carriers. At 300 and 600 K the gap is too wide for the sums to give them.", "The highest power factor is sought among the dopings of 10¹⁷ to 10²¹ per cm³ that give the coefficient the carriers' own sign, and leave the Fermi level within 0.5 eV of the gap. At 300 K its coefficient is under 100 μV/K in size, so the carriers' own conduction of heat would leave a poor thermoelectric."]}, "run_times": {"this_property": ["r²SCAN single point, 2 runs (14 atoms): 12 s (3×3×3 k-mesh) and 24 s (5×5×5 k-mesh) on 4 vCPUs (AMD EPYC).", "r²SCAN single point with band energies (14 atoms, 3×3×3 k-mesh, bands at 50 k-points): 11 s on 16 vCPUs (AMD EPYC).", "r²SCAN single point with band energies (14 atoms, 3×3×3 k-mesh, bands at 3 k-points): 11 s on 4 vCPUs (AMD EPYC).", "r²SCAN+SOC single point with band energies, 3 runs (14 atoms, 3×3×3 k-mesh): from 28 s (bands at 23 k-points) to 57 s (bands at 43 k-points) on 16 vCPUs (Intel Xeon), summing to 2.0 min.", "BoltzTraP2, band interpolation and Boltzmann transport (14 atoms, 9 bands, 70 irreducible k-points): 5 s on 4 vCPUs (AMD EPYC).", "BoltzTraP2, band interpolation and search for valleys (14 atoms, 9 bands, 70 irreducible k-points): 2 s on 4 vCPUs (AMD EPYC).", "Together these used 39 vCPU-minutes."]}}